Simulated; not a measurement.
{"formula": "Hf2NbPd9", "space_group": "P4/mmm", "property": "a calculation that gave no result", "of": {"calculation": "magnetocrystalline anisotropy", "settings": {"functional": "r2SCAN", "self-consistent": false}}, "method": {"name": "magnetocrystalline anisotropy, for the crystal as relaxed in r²SCAN", "program": "dft"}, "notes": ["The remaining notes are on the crystal's structure and ground state.", "r²SCAN can give a metal moments that are too large, or that the real one lacks, and can choose the wrong order."], "caution": "The crystal's structure or ground state is in some doubt; see the notes after the results.", "structure": {"cell": {"a": 3.969, "c": 11.938}, "sites": [["Hf", "2g", 0, 0, 0.3322], ["Nb", "1a", 0, 0, 0], ["Pd", "1c", 0.5, 0.5, 0], ["Pd", "2e", 0, 0.5, 0.5], ["Pd", "2h", 0.5, 0.5, 0.3331], ["Pd", "4i", 0, 0.5, 0.1664]], "relaxed_in": "r²SCAN", "starting_structure": "a calculated one from the Alexandria database"}, "ground_state": {"method": "r²SCAN", "program": "dft", "energy_above_hull_meV_per_atom": 67, "magnetic_order": "ferromagnetic", "kind_of_order_is_decided_in_this_method": false}, "notes_on_the_results": {"notes": ["The anisotropy is not settled, since the spins' response to spin–orbit coupling could not be solved.", "The remaining notes are on the crystal's structure and ground state.", "The magnetic order is undecided, since the lowest states are too close to rank with confidence."]}, "run_times": {"this_calculation": ["r²SCAN single point with force-theorem magnetic anisotropy, stopped by an error (12 atoms, 200 k-points, spin-polarised): 60 s on 16 vCPUs (Intel Xeon)."]}}